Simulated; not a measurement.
{"formula": "Sr2Mg(BO3)2", "space_group": "R-3m", "property": "infrared spectrum", "method": {"name": "r²SCAN, from the harmonic vibrations at Γ and the Born charges", "program": "dft", "known_error": "In our tests of r²SCAN on 200 measured infrared and Raman lines of 41 crystals, half of the frequencies were within 1.6% and nine in ten within 7%, soft ones worst, but no intensity was compared with a measurement."}, "notes": ["By symmetry, the optical modes are 4A1g + 5Eg, seen in Raman spectra alone; 4A2u + 5Eu, seen in infrared spectra alone; and A1u + A2g, seen in neither.", "Only a few kinds of bond are examined in naming a mode's motion, so it may also stretch others.", "The lines are at their harmonic, transverse frequencies, and a negative one is imaginary. Stability away from Γ wasn't calculated. Intensities are areas, averaged over directions and for a mole of the formula as it's written. A relative one has the largest as 100, and is null where symmetry forbids the line. Brackets give the direction of the field that is absorbed. Only the main shares of the kinetic energy are given.", "The remaining notes are on the crystal's structure and ground state.", "The gap in r²SCAN is typically 20 to 30% too narrow, by our tests."], "caution": "Some of these results are doubtful; see the notes after them.", "structure": {"cell": {"a": 5.189, "c": 15.957}, "sites": [["Sr", "6c", 0, 0, 0.2207], ["Mg", "3a", 0, 0, 0], ["B", "6c", 0, 0, 0.4145], ["O", "18h", 0.1534, 0.8466, 0.5858]], "relaxed_in": "r²SCAN", "starting_structure": "a calculated one from the Open Quantum Materials Database"}, "values": {"infrared_active_lines": 9, "strongest_line_cm-1": null, "as_calculated_for_the_unstable_structure": {"strongest_line_cm-1": 1271, "its_intensity_km_per_mol": 4322, "total_intensity_km_per_mol": 7458, "highest_polar_longitudinal_frequency_cm-1": 1384, "lines": [{"frequency_cm-1": -55, "symmetry": "Eg", "relative_intensity": null, "raman_active": true, "kinetic_energy": "O 77%, Sr 16%"}, {"frequency_cm-1": 113, "symmetry": "A1g", "relative_intensity": null, "raman_active": true, "kinetic_energy": "Sr 99%"}, {"frequency_cm-1": 140, "symmetry": "A2u (∥ c)", "relative_intensity": 9, "raman_active": false, "kinetic_energy": "O 45%, Sr 44%"}, {"frequency_cm-1": 157, "symmetry": "A2g", "relative_intensity": null, "raman_active": false, "kinetic_energy": "O 100%", "motion": "turns BO₃ groups"}, {"frequency_cm-1": 172, "symmetry": "Eg", "relative_intensity": null, "raman_active": true, "kinetic_energy": "Sr 83%, O 17%"}, {"frequency_cm-1": 176, "symmetry": "Eu (⊥ c)", "relative_intensity": 18, "raman_active": false, "kinetic_energy": "Sr 43%, O 41%"}, {"frequency_cm-1": 225, "symmetry": "A1u", "relative_intensity": null, "raman_active": false, "kinetic_energy": "O 100%", "motion": "turns BO₃ groups"}, {"frequency_cm-1": 274, "symmetry": "Eg", "relative_intensity": null, "raman_active": true, "kinetic_energy": "O 89%"}, {"frequency_cm-1": 277, "symmetry": "Eu (⊥ c)", "relative_intensity": 1, "raman_active": false, "kinetic_energy": "O 85%", "motion": "turns BO₃ groups"}, {"frequency_cm-1": 344, "symmetry": "A1g", "relative_intensity": null, "raman_active": true, "kinetic_energy": "O 80%, B 20%", "motion": "shifts BO₃ groups"}, {"frequency_cm-1": 361, "symmetry": "Eu (⊥ c)", "relative_intensity": 28, "raman_active": false, "kinetic_energy": "Mg 69%, O 31%", "motion": "stretches Mg–O"}, {"frequency_cm-1": 382, "symmetry": "A2u (∥ c)", "relative_intensity": 7, "raman_active": false, "kinetic_energy": "Mg 89%", "motion": "stretches Mg–O"}, {"frequency_cm-1": 595, "symmetry": "Eg", "relative_intensity": null, "raman_active": true, "kinetic_energy": "O 91%", "motion": "bends BO₃ groups"}, {"frequency_cm-1": 605, "symmetry": "Eu (⊥ c)", "relative_intensity": 0, "raman_active": false, "kinetic_energy": "O 88%", "motion": "bends BO₃ groups"}, {"frequency_cm-1": 737, "symmetry": "A2u (∥ c)", "relative_intensity": 8, "raman_active": false, "kinetic_energy": "B 83%, O 17%", "motion": "bends BO₃ groups"}, {"frequency_cm-1": 798, "symmetry": "A1g", "relative_intensity": null, "raman_active": true, "kinetic_energy": "B 80%, O 20%", "motion": "bends BO₃ groups"}, {"frequency_cm-1": 961, "symmetry": "A2u (∥ c)", "relative_intensity": 0, "raman_active": false, "kinetic_energy": "O 100%", "motion": "stretches B–O symmetrically"}, {"frequency_cm-1": 970, "symmetry": "A1g", "relative_intensity": null, "raman_active": true, "kinetic_energy": "O 100%", "motion": "stretches B–O symmetrically"}, {"frequency_cm-1": 1238, "symmetry": "Eg", "relative_intensity": null, "raman_active": true, "kinetic_energy": "B 74%, O 26%", "motion": "stretches B–O antisymmetrically"}, {"frequency_cm-1": 1271, "symmetry": "Eu (⊥ c)", "relative_intensity": 100, "raman_active": false, "kinetic_energy": "B 75%, O 25%", "motion": "stretches B–O antisymmetrically"}]}}, "ground_state": {"method": "r²SCAN", "program": "dft", "energy_above_hull_meV_per_atom": 14, "magnetic_order": "none"}, "notes_on_the_results": {"notes": ["No line or strength counts as a value, since the structure is unstable.", "The Born charges, as means over directions and each element's atoms, are 2.55 for Sr, 2.22 for Mg, 1.91 for B and −1.85 for O. A line's dipole needn't follow from the mean Born charges, since their principal values run from 0.63 to 2.54 for B and from −2.49 to −1.34 for O.", "An imaginary frequency means that in r²SCAN the crystal would distort along that vibration. Moving the atoms along the vibration at 55i cm⁻¹ would lower the space group to C2/m, or further, depending on how its components are combined.", "The remaining notes are on the crystal's structure and ground state.", "The crystal lies 14 meV per atom above another structure of this formula, a measured one (COD 2215221) in space group C2/m."]}, "run_times": {"this_property": ["r²SCAN DFPT Γ-point phonons, permittivity and Born charges with their ground state (11 atoms, 108 k-points, further k-points of its own for the field's response): 19 s on 16 vCPUs (Intel Xeon)."]}}